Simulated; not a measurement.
{"formula": "Y2Fe14B", "space_group": "P4_2/mnm", "property": "relaxed structure and ground state", "method": {"name": "r²SCAN", "program": "dft", "in_general": "The crystal is relaxed with density functional theory in a plane-wave PAW code, using r²SCAN, a meta-GGA functional, with spin. DFT starts from a learned potential's guess (PET-MAD or PET-OMat) where that lies near the starting structure, and from the starting structure too where the guess goes far. A few collinear magnetic orders are tried wherever a moment survives, and the relaxation keeps the starting symmetry unless such an order lowers it. All this is at 0 K, for perfectly ordered crystals, without zero-point energy, spin–orbit coupling, a Hubbard U or long-range dispersion forces.", "caveats": ["In our tests r²SCAN made most magnetic metals' net moments too large, a few by over half. A weak moment can be several times too large, and even a large one may not be real.", "r²SCAN puts the magnetic metals Cr, Fe and Co too low in energy beside many of their compounds, so one that has been made can seem unstable, most of all where that element is among its competing phases. In our tests, the formation energies of CoSb, Co₂P, Zr₂Co, HfCo₂, FeGe, FeSi and Cr₃Si lay about 0.1 to 0.2 eV per atom above measured ones, but those of Pt's alloys with Cr or Fe (CrPt₃, FePt, FePt₃ and Fe₃Pt) lay about as far below."]}, "notes": ["r²SCAN puts the magnetic metals Cr, Fe and Co too low in energy beside many of their compounds, so one that has been made can seem unstable, most of all where that element is among its competing phases. In our tests, the formation energies of CoSb, Co₂P, Zr₂Co, HfCo₂, FeGe, FeSi and Cr₃Si lay about 0.1 to 0.2 eV per atom above measured ones, but those of Pt's alloys with Cr or Fe (CrPt₃, FePt, FePt₃ and Fe₃Pt) lay about as far below.", "In our tests r²SCAN made most magnetic metals' net moments too large, a few by over half. A weak moment can be several times too large, and even a large one may not be real."], "structure": {"cell": {"a": 8.73, "c": 11.988}, "sites": [["Y", "4f", 0.1435, 0.1435, 0], ["Y", "4g", 0.2667, 0.7333, 0], ["Fe", "4c", 0, 0.5, 0], ["Fe", "4e", 0, 0, 0.383], ["Fe", "8j", 0.1835, 0.1835, 0.2539], ["Fe", "8j", 0.4022, 0.4022, 0.2993], ["Fe", "16k", 0.0357, 0.6397, 0.1752], ["Fe", "16k", 0.0656, 0.7264, 0.3718], ["B", "4f", 0.3765, 0.3765, 0]], "relaxed_in": "r²SCAN", "starting_structure": "a measured one from the Crystallography Open Database", "before_relaxation": {"space_group": "P4_2/mnm", "cell": {"a": 8.758, "c": 12.005}, "sites": [["Y", "4f", 0.143, 0.143, 0], ["Y", "4g", 0.27, 0.73, 0], ["Fe", "4c", 0, 0.5, 0], ["Fe", "4e", 0, 0, 0.385], ["Fe", "8j", 0.182, 0.182, 0.254], ["Fe", "8j", 0.402, 0.402, 0.295], ["Fe", "16k", 0.037, 0.64, 0.176], ["Fe", "16k", 0.067, 0.724, 0.372], ["B", "4f", 0.377, 0.377, 0]]}}, "values": {"volume_Å3_per_atom": 13.44, "density_g_per_cm3": 7.06, "formation_energy_eV_per_atom": -0.089, "cohesive_energy_eV_per_atom": 4.78, "band_gap_eV": 0.0, "magnetic_order": "ferromagnetic", "net_spin_moment_μB_per_formula_unit": 33.08, "largest_atomic_spin_moment_μB": 2.96}, "measured": ["Measured at an unlisted temperature: a = 8.758 Å and c = 12.005 Å (Journal of the Less Common Metals, 1987; COD 1008997). The relaxed volume is 0.8% smaller. In the measured cell, the relaxed fractional coordinates put every atom within 0.06 Å of its measured place."], "notes_on_the_results": {"notes": ["Relaxed Y₂Fe₁₄B: space group P4_2/mnm, 68 atoms in the primitive cell, 13.44 Å³ per atom, 7.06 g/cm³", "Neighbours: Y1 has 1 B at 2.88 Å, 16 Fe at 3.06 to 3.35 Å and 3 Y (1 at 3.54 and 2 at 3.74 Å). Y2 has 16 Fe at 3.01 to 3.20 Å, 2 B at 3.26 Å and 2 Y at 3.74 Å. Fe1 has 8 Fe (4 at 2.45 and 4 at 2.57 Å) and 4 Y (2 at 3.09 and 2 at 3.35 Å). Fe2 has 2 B at 2.07 Å (95° apart), 9 Fe at 2.46 to 2.81 Å and 2 Y at 3.20 Å. Fe3 has 12 Fe at 2.62 to 2.75 Å and 2 Y at 3.01 and 3.08 Å. Fe4 has 9 Fe at 2.37 to 2.75 Å and 3 Y (1 at 3.18 and 2 at 3.22 Å). Fe5 has 10 Fe at 2.37 to 2.63 Å and 2 Y at 3.02 and 3.23 Å [icosahedron]. Fe6 has 1 B at 2.08 Å, 9 Fe at 2.44 to 2.71 Å and 2 Y at 3.05 and 3.06 Å. B has 6 Fe (2 at 2.07 and 4 at 2.08 Å) and 3 Y (1 at 2.88 and 2 at 3.26 Å).", "Formation energy: −0.089 eV per atom, from hcp Y (space group P6_3/mmc, ferromagnetic in r²SCAN, unlike the real metal; the moments lower it by about 40 meV per atom), ferromagnetic bcc Fe (space group Im-3m) and α-rhombohedral B (space group R-3m).", "Magnetism: ferromagnetic, with a net moment of 33.08 μB per formula unit (μ₀M = 1.688 T). The moments within atomic spheres, whose radii are about 0.4 of each atom's shortest bond and so grow with it, are Y1 −0.35, Y2 −0.39, Fe1 2.75, Fe2 2.30, Fe3 2.96, Fe4 2.63, Fe5 2.65, Fe6 2.50, B −0.24 μB. The opposed moments on Y are too small to count in the order's name, and over 0.5 μB they would make it ferrimagnetic.", "This is the lowest state found from 30 collinear starts. On the structure relaxed from parallel spins, rougher runs with fewer k-points give the states these energies in meV per Fe, by the share of pairs that are opposed: parallel, 0; none of Fe4–Fe5 at 2.37 Å, half of Fe1–Fe5 at 2.45 Å, none of Fe5–Fe6 at 2.49 Å and none of Fe3–Fe5 at 2.63 Å, +69; none of Fe4–Fe5 at 2.37 Å, all of Fe1–Fe5 at 2.45 Å, none of Fe5–Fe6 at 2.49 Å and none of Fe3–Fe5 at 2.63 Å, +75; all of Fe4–Fe5 at 2.37 Å, none of Fe1–Fe5 at 2.45 Å, none of Fe5–Fe6 at 2.49 Å and none of Fe3–Fe5 at 2.63 Å, +140. With each relaxed and with the full k-points, the best other state lies 64 meV per Fe higher. The list leaves out further states, from +203 up.", "Band gap (r²SCAN): none, so it is a metal. The density of states at the Fermi level, averaged over about 0.1 eV, is 0.34 per eV per atom. Its spin polarisation is 6%, in favour of the minority spin."]}, "run_times": {"this_calculation": ["The learned potential PET-OMat, first guess at the structure, which DFT may not use (68 atoms): 11 s on 4 vCPUs (AMD EPYC).", "r²SCAN single point, 3 runs (68 atoms, spin-polarised): from 2.7 min to 5.9 min (both of those: 36 k-points, light settings) on 16 vCPUs, summing to 13 min.", "r²SCAN single point, 2 runs (68 atoms, 36 k-points, spin-polarised, light settings): 13 to 44 min each on 32 vCPUs (AMD EPYC).", "r²SCAN relaxation, 2 runs (68 atoms, 54 k-points, spin-polarised, 6 steps): 4.2 to 9.9 min each on 16 vCPUs.", "r²SCAN single point, 28 runs: from 19 s (68 atoms, 36 k-points, light settings) to 16 min (136 atoms, 18 k-points, spin-polarised, light settings) on 16 vCPUs, summing to 58 min.", "r²SCAN single point (136 atoms, 64 k-points, spin-polarised): 25 min on 32 vCPUs (AMD EPYC).", "r²SCAN single point, with its SCF unconverged, 2 runs (68 atoms, 36 k-points, spin-polarised, light settings): 8.2 to 34 min each on 16 vCPUs (AMD EPYC).", "r²SCAN relaxation, with its SCF unconverged (136 atoms, 32 k-points, spin-polarised): 4.0 h on 32 vCPUs (AMD EPYC).", "r²SCAN relaxation, out of memory (136 atoms, 32 k-points, spin-polarised): 6 s on 32 vCPUs (AMD EPYC).", "r²SCAN relaxation, unfinished (136 atoms, 32 k-points, spin-polarised): 20 h on 32 vCPUs (AMD EPYC).", "r²SCAN single point with band energies (68 atoms, 96 k-points, bands at 39 k-points, spin-polarised): 3.5 min on 16 vCPUs (AMD EPYC).", "Together these used 848 vCPU-hours."]}}